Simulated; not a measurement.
{"formula": "MnTiSb2O8", "space_group": "Cmmm", "property": "orbital make-up of the electronic states", "method": {"name": "r²SCAN+U (U = 1.7 eV on Mn and 1.4 eV on Ti), with Löwdin's projections of the states", "program": "our DFT code", "known_error": "In our tests on eleven compounds of Cr to Ni, VASP's U, which acts on other orbitals than our DFT code's, gave the d states 1 to 9 points more of the valence edge, in one made the lowest empty state another band's, and moved the d states' centre up by up to 0.4 eV and the anion's p down by up to 0.6 in the five where those were compared, while another choice of orbitals often changes a share by 10 to 60% of itself."}, "notes": ["Our DFT code projects the states on free atoms' orbitals, made orthogonal by Löwdin's method, and our own script averages over energy, so counts and shares are approximate.", "A shell's centre is the mean energy of the middle 80% of its filled states, over all its element's atoms, and its marks are the means around their 10% and 90% points. Its count includes its share of the bonds, so a formally empty shell has one too.", "What a shell has below the lowest energy that is counted, as in the 2s bands of N, O and F, is left out, so its count can be short.", "Energies are from the valence-band top, and states are counted down to −12 eV, or −17 for Sb 5s. A shell may have gaps between its marks, so its centre is a mean and needn't be a level. Weight in a distant band can pull a mark far out, and the centre too.", "The U lowers the filled states of the shell that it acts on and raises the empty ones, so these figures depend on its size.", "The shares of the highest filled and the lowest empty state are means over any states that are degenerate with them. Those within 0.3 eV can differ, since a flatter band nearby can outweigh that state.", "The rest of the states lies in shells that aren't named, such as most elements' outer s, or in no orbital, as between the atoms. Most metals' empty p shells aren't projected on, so their neighbours' counts and shares take in part of that weight.", "These states are calculated without spin–orbit coupling, which would split Sb 5p.", "The remaining notes are on the crystal's structure and ground state.", "In our tests on oxides of divalent Mn or Ni, the gap in r²SCAN with a U was mostly too narrow, by up to 1.8 eV.", "r²SCAN+U can choose the wrong magnetic order, or give one to a crystal that really has none."], "values": {"filled_shells": {"Mn 3d": {"electrons_per_atom": 5.1, "centre_eV": -2.27, "lower_mark_eV": -5.1, "upper_mark_eV": -0.1}, "Ti 3d": {"electrons_per_atom": 1.9, "centre_eV": -4.9, "lower_mark_eV": -7.4, "upper_mark_eV": -2.7}, "Sb 5s": {"electrons_per_atom": 0.7, "centre_eV": -9.91, "lower_mark_eV": -10.7, "upper_mark_eV": -7.9}, "Sb 5p": {"electrons_per_atom": 1.0, "centre_eV": -6.55, "lower_mark_eV": -7.5, "upper_mark_eV": -4.5}, "O 2p": {"electrons_per_atom": 5.0, "centre_eV": -4.32, "lower_mark_eV": -7.5, "upper_mark_eV": -2.4}}, "shares_within_0.3_eV_of_the_valence_band_top_percent": {"Mn 3d": 57, "O 2p": 33, "Ti 3d": 2, "Sb 5s": 1, "Sb 5p": 1, "the rest": 5}, "shares_within_0.3_eV_of_the_conduction_band_bottom_percent": {"Ti 3d": 42, "Sb 5s": 24, "O 2p": 16, "Mn 3d": 4, "Sb 5p": 1, "the rest": 13}, "shares_of_the_highest_filled_state_percent": {"Mn 3d": 53, "O 2p": 41, "Ti 3d": 1, "Sb 5s": 1, "the rest": 4}, "shares_of_the_lowest_empty_state_percent": {"Sb 5s": 27, "Ti 3d": 22, "O 2p": 20, "Mn 3d": 8, "Sb 5p": 1, "the rest": 22}}, "structure": {"cell": {"a": 6.527, "b": 6.781, "c": 6.213}, "sites": [["Mn", "2a", 0, 0, 0], ["Ti", "2d", 0, 0, 0.5], ["Sb", "4l", 0, 0.5, 0.2507], ["O", "4i", 0, 0.3141, 0], ["O", "4j", 0, 0.3044, 0.5], ["O", "8o", 0.2008, 0, 0.2716]], "relaxed_in": "r²SCAN+U (U = 1.7 eV on Mn and 1.4 eV on Ti)", "starting_structure": "a calculated one from the Alexandria database"}, "ground_state": {"method": "r²SCAN+U", "program": "our DFT code", "energy_above_hull_meV_per_atom": 23, "magnetic_order": "antiferromagnetic"}, "run_times": {"this_property": ["Our DFT code, r²SCAN+U single point with density of states (24 atoms, 96 k-points, 768-point k-mesh for the density of states, spin-polarised): 78 s on 16 vCPUs (AMD EPYC)."]}}